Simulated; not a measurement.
{"formula": "HfZrRh2", "space_group": "Cmcm", "property": "plasma frequency and Fermi velocity", "method": {"name": "r²SCAN", "program": "The DFT code and BoltzTraP2 26.3.1", "known_error": "In our tests on 28 metals, its plasma frequencies missed the measured ones by 13% in the median and were mostly too high, most of all in the magnets Fe and FeSn, at 1.7 and 2.6 times the measured."}, "notes": ["BoltzTraP2 interpolated the bands from 265 irreducible k-points. The sums over the Fermi surface are at 300 K, without spin–orbit coupling. The plasma frequency is Drude's, unscreened. All electrons are taken to have one mean free path λ, which isn't calculated. Correlations that make electrons heavier are left out."], "values": {"plasma_frequency_eV": 3.9, "rms_fermi_velocity_1e5_m_per_s": 5.31, "resistivity_times_mean_free_path_1e-16_ohm_m2": 17.8, "lowest_plasma_frequency_eV": 2.33, "highest_plasma_frequency_eV": 5.21, "resistivity_times_mean_free_path_along_best_axis_1e-16_ohm_m2": 10.2, "resistivity_times_mean_free_path_along_worst_axis_1e-16_ohm_m2": 45.5}, "structure": {"cell": {"a": 3.345, "b": 19.577, "c": 4.353}, "sites": [["Hf", "4c", 0, 0.0606, 0.25], ["Zr", "4c", 0, 0.8059, 0.25], ["Rh", "4c", 0, 0.4438, 0.25], ["Rh", "4c", 0, 0.6675, 0.25]], "relaxed_in": "r²SCAN", "starting_structure": "a calculated one from the Open Quantum Materials Database"}, "ground_state": {"method": "r²SCAN", "program": "dft", "energy_above_hull_meV_per_atom": 0, "magnetic_order": "none"}, "notes_on_the_results": {"notes": ["The plasma frequency is 5.21 eV along a, 3.62 along c and 2.33 along b, with a root mean square of 3.90. On their own k-mesh, these sums have 0.37 states per eV and atom at the Fermi level.", "The resistivity times λ is 10.2 × 10⁻¹⁶ Ω m² along a, 20.6 along c and 45.5 along b, with a harmonic mean of 17.8."]}, "run_times": {"this_property": ["r²SCAN single point with band energies (8 atoms, 384 k-points, bands at 108 k-points): 24 s on 4 vCPUs (AMD EPYC).", "r²SCAN single point with band energies, 2 runs (8 atoms, 384 k-points): 10 s (bands at 265 k-points) and 18 s (bands at 320 k-points) on 16 vCPUs (AMD EPYC).", "BoltzTraP2, band interpolation and Boltzmann transport, 2 runs (8 atoms, 6 bands): 4 s (265 irreducible k-points) and 5 s (108 irreducible k-points) on 4 vCPUs (AMD EPYC).", "Together these used 9.7 vCPU-minutes."]}}